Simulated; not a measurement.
{"formula": "K3MoO(SH)S3", "space_group": "Pmn2_1", "property": "piezoelectric response", "method": {"name": "r²SCAN+rVV10, from the Berry phases and stresses of strained cells, the Born charges and the vibrations at Γ, at 0 K, with the response to a field in r²SCAN", "program": "dft", "known_error": "In our tests of r²SCAN on three crystals like wurtzite, d₃₃ was 2 to 20% from the measured one, and a soft crystal's coefficients, or those whose electrons' and atoms' parts largely cancel, can be much further off."}, "notes": ["The H nuclei's zero-point motion is left out, and can change the response greatly where a hydrogen bond is short or a group of atoms turns easily.", "The coefficients are the independent ones of one domain, in Voigt's notation, with x along a and y in the plane of a and b. e is for a held strain, and d for a free crystal. Both change sign in the inverted crystal.", "The remaining notes are on the crystal's structure and ground state.", "The gap in r²SCAN+rVV10 is typically 20 to 30% too narrow, by our tests."], "structure": {"cell": {"a": 9.506, "b": 6.329, "c": 8.021}, "sites": [["K", "2a", 0, 0.0014, 0], ["K", "4b", 0.229, 0.6087, 0.2578], ["Mo", "2a", 0, 0.9964, 0.5101], ["O", "2a", 0, 0.8694, 0.3184], ["H", "2a", 0, 0.593, 0.8258], ["S", "2a", 0, 0.3423, 0.4796], ["S", "2a", 0, 0.4985, 0.9764], ["S", "4b", 0.1883, 0.8993, 0.6515]], "relaxed_in": "r²SCAN+rVV10", "starting_structure": "a calculated one from the Materials Project"}, "values": {"largest_longitudinal_e_C_per_m2": 0.11, "largest_longitudinal_d_pC_per_N": 3.1, "largest_shear_d_pC_per_N": 6.0, "size_of_hydrostatic_d_pC_per_N": 3.0, "largest_longitudinal_g_mV_m_per_N": 58.3, "largest_thickness_coupling_k2_percent": 0.5, "largest_shear_thickness_coupling_k2_percent": 0.9, "largest_clamped_film_e31f_C_per_m2": 0.1, "largest_harvesting_figure_GPa": 0.21, "e_C_per_m2": {"e15": 0.08, "e24": 0.0, "e31": 0.11, "e32": 0.08, "e33": 0.01}, "d_pC_per_N": {"d15": 6.0, "d24": 0.0, "d31": 2.7, "d32": 1.4, "d33": -1.1}, "elastic_constants_GPa": {"C11": 39.5, "C12": 12.6, "C13": 13.5, "C22": 40.1, "C23": 12.5, "C33": 37.1, "C44": 10.5, "C55": 13.4, "C66": 11.5}}, "ground_state": {"method": "r²SCAN+rVV10", "program": "dft", "energy_above_hull_meV_per_atom": 0, "magnetic_order": "none"}, "notes_on_the_results": {"notes": ["The longitudinal e is largest in size along (x, y, z) = (0.81, 0.00, 0.59), at +0.11 C/m². Of that, −0.23 comes from the electrons with the atoms held, and +0.34 from the atoms' shifts.", "A plate's most nearly longitudinal thickness vibration has a coupling k² of up to 0.5%, with the plate's normal along (x, y, z) = (0.80, 0.00, 0.60). Along it, the static permittivity with the cell held is 6.0, and the stiffness against stretching is 40 GPa. A shear thickness vibration's k² is up to 0.9%, with the normal along a. Its motion is along (x, y, z) = (0.00, 0.00, 1.00), with an e of 0.08 C/m² in size and a stiffness at zero field of 13.4 GPa. The static permittivity along that normal is 6.0.", "In a film that its substrate holds in the plane, the transverse coefficient e₃₁,f, which is the charge on its faces for a stretch in the plane, is up to 0.10 C/m² in size, with the film's normal along c. With that normal, e₃₁,f is +0.10 C/m² for a stretch along (x, y, z) = (1.00, 0.00, 0.00), against +0.07 for one across that. Of the +0.10, −0.24 comes from the electrons with the atoms held, and +0.34 from the atoms' shifts. The harvesting figure e₃₁,f²/ε is up to 0.21 GPa, with the normal along c, where the film's relative permittivity is 6.0.", "In size, the largest longitudinal d is 3.1 pC/N, along (x, y, z) = (0.84, 0.00, 0.54). The largest voltage coefficient g of a plate with electrodes on its faces, which is d over the free crystal's permittivity, both along its normal, is 58.3 mV m/N, along (x, y, z) = (0.84, 0.00, 0.54). The largest shear coefficient of any cut is 6.0 pC/N in size, with the field along a, and the shear in a plane that contains the field. The hydrostatic coefficient, which is the polarisation that an equal pressure on all sides gives, is 3.0 pC/N in size. For a field along the polar axis, in whichever sense gives the larger result, the least of the three principal strain coefficients is −1.1 pC/N."]}, "run_times": {"this_property": ["r²SCAN+rVV10 finite-difference Γ-point phonons with their ground state (20 atoms, 36 k-points): 5.7 min on 16 vCPUs (Intel Xeon).", "r²SCAN DFPT permittivity and Born charges with their ground state (20 atoms, 36 k-points, further k-points of its own for the field's response): 21 s on 16 vCPUs (AMD EPYC).", "r²SCAN+rVV10 single point with Berry-phase polarisation, 4 runs (20 atoms, 36 k-points): 48 to 61 s each on 4 vCPUs (Intel Xeon), summing to 3.5 min.", "r²SCAN+rVV10 single point with Berry-phase polarisation, 3 runs (20 atoms, 36 k-points): 10 to 14 s each on 16 vCPUs (Intel Xeon), summing to 34 s.", "Together these used 2.0 vCPU-hours."]}}